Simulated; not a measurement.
{"material": "amorphous Co₇₃B₁₆Hf₆Si₅", "nominal_atomic_percent": {"B": 16.0, "Co": 73.0, "Hf": 6.0, "Si": 5.0}, "how_its_cells_were_made": "The learned potential PET-OMat-S 1.0 cooled 4 melts of about 100 atoms (starting temperature 2500 to 2800 K) at 69 to 76 K/ps, with its pressure corrected to DFT's, to 45% of their starting temperature, and then to 300 K in a few ps. VASP, in r²SCAN at one k-point, with collinear spin from a ferromagnetic start, then relaxed each glass's atoms and volume at 0 K. So fast a quench leaves more disorder than a real glass has, and the composition may really crystallise or unmix.", "cell": "Number 4 of 4. One cell's values scatter about the glass's.", "atoms_in_the_cell": {"B": 16, "Co": 74, "Hf": 6, "Si": 5}, "structure": {"method": "A learned potential's quench, relaxed in r²SCAN by VASP.", "cubic_cell_side_angstrom": 10.211, "positions_angstrom": {"B": [[4.05, 9.84, 5.63], [7.58, 5.12, 8.41], [5.91, 6.72, 1.41], [3.76, 1.44, 6.21], [5.09, 6.51, 6.49], [0.47, 2.91, 6.69], [9.43, 6.2, 4.86], [9.42, 5.16, 8.67], [7.79, 10.11, 10.1], [2.84, 4.18, 8.45], [5.62, 8.56, 8.37], [6.04, 0.19, 0.07], [6.87, 9.69, 3.97], [4.64, 0.17, 1.2], [8.38, 5.88, 3.4], [0.69, 8.76, 3.72]], "Co": [[3.26, 0.92, 4.22], [5.17, 1.52, 2.67], [6.62, 5.25, 2.74], [6.41, 6.8, 7.95], [1.95, 8.53, 8.93], [0.86, 4.24, 8.2], [0.67, 9.68, 7.36], [8.66, 6.1, 6.88], [2.64, 8.06, 0.75], [9.39, 1.26, 7.01], [3.89, 7.64, 7.78], [9.31, 0.87, 1.62], [8.4, 3.52, 2.25], [4.83, 8.39, 1.57], [6.37, 5.52, 10.14], [6.71, 9.89, 1.9], [2.56, 3.39, 6.48], [2.18, 4.43, 1.77], [1.23, 1.76, 8.19], [5.61, 8.86, 6.44], [2.99, 2.24, 2.12], [3.09, 9.96, 2.32], [3.74, 6.09, 1.57], [9.58, 7.39, 3.11], [7.48, 1.39, 3.33], [0.41, 6.73, 7.98], [1.7, 2.95, 4.02], [8.09, 4.65, 4.88], [4.35, 9.49, 9.56], [2.01, 3.21, 10.07], [0.13, 4.85, 0.42], [6.62, 8.29, 10.1], [3.65, 2.26, 8.34], [5.62, 0.96, 5.06], [7.79, 10.19, 5.66], [4.59, 6.98, 9.83], [3.07, 10.1, 7.4], [9.88, 10.12, 9.53], [7.29, 1.75, 0.72], [4.16, 4.21, 0.02], [4.53, 4.06, 2.58], [4.75, 1.9, 0.19], [6.4, 3.21, 4.13], [4.93, 9.16, 3.84], [0.72, 9.07, 1.73], [5.05, 3.06, 6.54], [0.43, 4.74, 5.76], [0.32, 7.4, 0.03], [9.98, 2.33, 10.05], [7.33, 2.3, 6.23], [8.75, 8.6, 0.93], [4.96, 6.78, 3.38], [8.42, 6.67, 9.43], [4.58, 5.09, 8.04], [8.48, 6.03, 1.4], [1.16, 6.94, 4.71], [0.06, 4.9, 3.25], [2.35, 5.9, 9.55], [2.48, 5.72, 6.95], [6.61, 4.73, 6.69], [8.83, 3.64, 7.39], [7.12, 7.74, 2.62], [9.66, 8.12, 5.74], [1.57, 1.34, 5.86], [8.84, 9.54, 3.39], [3.79, 7.51, 5.33], [8.07, 1.57, 8.76], [2.05, 9.32, 5.04], [6.25, 3.35, 8.74], [8.24, 3.93, 9.93], [2.78, 7.84, 3.12], [4.08, 2.93, 4.53], [5.17, 5.16, 4.98], [1.02, 0.7, 3.24]], "Hf": [[7.14, 7.32, 5.12], [2.73, 5.23, 4.22], [8.26, 8.76, 7.88], [9.44, 2.53, 4.55], [5.76, 0.79, 7.83], [2.14, 0.61, 0.11]], "Si": [[1.21, 6.52, 1.98], [1.87, 7.86, 6.67], [10.08, 0.01, 5.2], [6.23, 3.6, 1.14], [0.52, 2.81, 1.98]]}}, "density": {"method": "The volume that VASP's r²SCAN gave after the learned potential's quench.", "known_error": "Against 31 measured amorphous metals it was 3% high on average, and its root-mean-square error in a change was 9%.", "g_per_cm3": 8.96}}